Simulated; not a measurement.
{"formula": "Ca2(O2)F2", "space_group": "C2/m", "property": "relaxed structure and formation energy", "method": {"name": "r²SCAN", "program": "dft", "known_error": "On oxides and halides in our tests, it missed measured formation enthalpies by 0.07 eV per atom and volumes by 1% on average. Its competing phases and elements may have used any of our builds. Put on one zero, their energies agreed within 0.13 meV per atom in nine of ten, but about one magnetic run in fifty ended in another state."}, "notes": ["A learned potential took the relaxation's first steps, and DFT finished it. No distortion of lower symmetry was looked for, except any that an order of spins or orbitals brings, so the crystal may be unstable against one.", "The hull is built from a list of measured and predicted phases of these elements, in the same method. Most of those were relaxed by a learned potential and then loosely by DFT, which in a few left the potential's cell as it was.", "The formation energy is relative to fcc Ca, O₂ molecules and F₂ molecules.", "Our list of phases has no other structure of this formula, so none was compared.", "The gap in r²SCAN is typically 20 to 30% too narrow, by our tests."], "structure": {"cell": {"a": 6.399, "b": 3.93, "c": 6.289, "beta": 97.87}, "sites": [["Ca", "4i", 0.2046, 0, 0.254], ["O", "4i", 0.4294, 0, 0.5849], ["F", "4i", 0.1573, 0, 0.8716]], "relaxed_in": "r²SCAN", "before_relaxation": {"source": "a calculated one from the Open Quantum Materials Database", "space_group": "C2/m", "cell": {"a": 6.332, "b": 3.874, "c": 6.234, "beta": 98.14}, "sites": [["Ca", "4i", 0.2044, 0, 0.2543], ["O", "4i", 0.4281, 0, 0.5855], ["F", "4i", 0.1571, 0, 0.871]]}}, "values": {"formation_energy_eV_per_atom": -3.198, "energy_above_hull_meV_per_atom": 5, "cohesive_energy_eV_per_atom": 5.13, "band_gap_eV": 4.23, "gap_is_direct": false, "least_direct_gap_eV": 4.6, "density_g_per_cm3": 3.18, "volume_Å3_per_atom": 13.05, "magnetic_order": "none", "dimensions_of_bonding": 3, "is_polar": false, "nearest_neighbours_Å": {"O–O": 1.49, "Ca–F": 2.34}, "neighbours": {"Ca": "4 F (3 at 2.34 and 1 at 2.38 Å) and 4 O (1 at 2.36 and 3 at 2.42 Å) [distorted CaF₄O₄ cube]", "O": "1 O at 1.49 Å and 4 Ca (1 at 2.36 and 3 at 2.42 Å)", "F": "4 Ca (3 at 2.34 and 1 at 2.38 Å)"}, "shortest_distances_of_other_pairs_Å": {"Ca–Ca": 3.64}, "lowest_mixture_of_other_formulas": [{"formula": "CaF2", "space_group": "Fm-3m", "share_of_atoms": 0.5, "formation_energy_eV_per_atom": -4.245, "structure_is_from": "the Materials Project"}, {"formula": "CaO2", "space_group": "C2/c", "share_of_atoms": 0.5, "formation_energy_eV_per_atom": -2.161, "structure_is_from": "OQMD"}], "energy_above_that_mixture_meV_per_atom": 5}, "notes_on_the_results": {"notes": ["Through its 4 O and 4 F, Ca shares edges with 12 Ca.", "The relaxed crystal is itself among the listed phases, one from OQMD.", "No moments survive from a start with parallel spins.", "The band gap is indirect, from the zone-boundary point k = (1, 0, 0) to a point near k = (0.16, 0, −0.4). The least direct gap lies at the zone-boundary point k = (1, 0, −0.5). Here k is in the reciprocal axes of the conventional cell."]}, "run_times": {"relaxation_and_ground_state": ["The learned potential PET-MAD, first guess at the structure, which DFT may not use (6 atoms): 12 s on 4 vCPUs (Intel Xeon).", "r²SCAN single point, 2 runs (6 atoms): 6 s (108 k-points, spin-polarised) and 7 s (500 k-points) on 4 vCPUs.", "r²SCAN relaxation (6 atoms, 108 k-points, 5 steps): 6 s on 4 vCPUs (Intel Xeon Platinum 8488C).", "r²SCAN single point with band energies, 3 runs (6 atoms, 108 k-points): from 4 s (bands at 10 k-points) to 9 s (bands at 219 k-points) on 4 vCPUs, summing to 21 s.", "Together these used 3.5 vCPU-minutes."]}}